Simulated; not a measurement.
{"material": "Pt(111) on ZrO₂(−111) (baddeleyite structure)", "family": "metal films on oxides and halides", "design": {"metal": "Pt(111)", "substrate": "ZrO2(-111)"}, "interface": "Pt(111) on ZrO₂(−111) (baddeleyite structure)", "metal_structure": "fcc", "model": "A clean film on a clean face, at 0 K. It is strained to a common cell with at least six of its atoms to a layer, and never to a smaller one or a multiple of that, even where the two lattices match, so it usually meets the face at many different sites. The work of adhesion is the work to part them, or twice the metal's surface energy if that is less. The contact angle follows from it by the Young–Dupré equation.", "method": "r²SCAN+rVV10 with PAW at 450 eV, in the DFT code. The learned potential PET-MAD searched for the face's reconstruction and the film's placing, and DFT relaxed the lowest that it found, with the ceramic's lower half held and the film's outer layers rigid. There is no dipole correction. Each material's crystal and surface energy, and an insulator's band edges, were calculated once beforehand, and aren't among this design's timed runs.", "check_against_measurements": {"summary": "The work of adhesion was compared with published wetting, mostly read at second hand (Harding 1970, Ogino 1973, Li 1992, Gladkikh 2015, and others). Nearly all is of liquid drops, whose works were divided by 0.78, the median ratio of the liquids' measured tensions to the calculated surface energies. On 46 pairs, changes were 0.73 J/m² off, against 0.84 for predicting none, but changes of substrate alone were no better than predicting none, and Fe, Co and Ni on silica came out about 1 J/m² too low. So the least change is supported only for a change of metal. A single contact angle, fitted to all pairs, does better, at 0.60. Pairs that reacted in the laboratory were left out, though some are allowed here, such as Ti on MgO. The angle was not scored, and the height and the barrier are unchecked. Three pairs that were found later, on Y₂O₃ and BaTiO₃, were missed by 0.4 to 0.6 J/m², and leave those figures nearly as they are. Only 16 of the listed crystals were compared, so the rest are unchecked, as are films of Sb, Bi and compounds.", "properties": {"work of adhesion": {"bar": "missed, with an error in a change of 0.73 J/m² where at most 0.45 was allowed, and 73% of signs right where 80% were needed", "least_change_taken_as_resolved": "0.8 J/m²"}}, "failed": {"a work of adhesion's change between two substrates": "an error in a change of 0.68 J/m², against a bar of 0.45 and 0.60 for predicting no change"}}, "work_of_adhesion_J_per_m2": 1.25, "work_to_part_J_per_m2": 1.25, "work_to_part_before_sides_relax_J_per_m2": 1.82, "work_to_part_by_PET_MAD_J_per_m2": 0.77, "given_back_as_sides_relax_J_per_m2": {"film": 0.13, "ceramic": 0.43}, "contact_angle_degrees": 114, "metal_surface_energy_J_per_m2": 2.1, "ceramic_surface_energy_mean_of_both_faces_J_per_m2": 1.38, "first_layer_above_highest_ceramic_atom_angstrom": 1.64, "first_layer_to_nearest_ceramic_atom": {"Pt–O": {"least_angstrom": 2.06, "mean_angstrom": 2.56, "film_atoms": 13, "film_atoms_near_the_least": 7, "near_means_within_angstrom": 0.35}, "Pt–Zr": {"least_angstrom": 2.76, "mean_angstrom": 3.23, "film_atoms": 13, "film_atoms_near_the_least": 4, "near_means_within_angstrom": 0.35}}, "in_the_top_angstrom_of_a_cell_of_the_bare_face": "4 O and 1 Zr", "area_angstrom2": 88.7, "film_principal_strains": [0.0689, -0.0435], "angle_as_laid_between_film_shortest_in_plane_bond_and_face_shortest_repeat_degrees": 10.0, "k_mesh": [4, 2, 1], "electron_barrier_with_HSE06_edges_eV": 2.26, "ceramic_HSE06_gap_on_its_mesh_eV": 5.23, "barrier_range_over_the_middle_atoms_eV": 0.78, "barrier_definition": "The bulk's HSE06 conduction edge, lined up on the electrostatic potential at the slab's middle atoms, less the slab's r²SCAN+rVV10 Fermi level. The range is the span of those atoms' line-ups. That span is between single sites of a thin, relaxed slab, and isn't the mean's error. In 173 test designs the innermost atoms alone moved the mean by at most about 0.25 eV.", "bulk_HSE06_and_r2SCAN_edges_seconds_on_16_CPUs": 103, "crystals": ["ZrO₂ is indexed in P21/c, with a = 5.131 Å, b = 5.232 Å, c = 5.290 Å, β = 99.2°, as DFT relaxed it."], "structure_relaxed_by_PET_MAD": {"cell_angstrom": [[3.255, 6.566, 0.0], [-10.254, 6.566, 0.0], [0.0, 0.0, 28.324]], "elements": ["O", "O", "O", "O", "O", "O", "Zr", "Zr", "O", "O", "Zr", "Zr", "Zr", "Zr", "O", "O", "Zr", "Zr", "O", "O", "O", "O", "O", "O", "O", "O", "O", "O", "O", "O", "Zr", "Zr", "O", "O", "Zr", "Zr", "Zr", "Zr", "O", "O", "Zr", "Zr", "O", "O", "O", "O", "O", "O", "O", "O", "O", "O", "O", "O", "Zr", "Zr", "O", "O", "Zr", "Zr", "Zr", "Zr", "O", "O", "Zr", "Zr", "O", "O", "O", "O", "O", "O", "Pt", "Pt", "Pt", "Pt", "Pt", "Pt", "Pt", "Pt", "Pt", "Pt", "Pt", "Pt", "Pt", "Pt", "Pt", "Pt", "Pt", "Pt", "Pt", "Pt", "Pt", "Pt", "Pt", "Pt", "Pt", "Pt", "Pt", "Pt", "Pt", "Pt", "Pt", "Pt", "Pt", "Pt", "Pt", "Pt", "Pt", "Pt", "Pt", "Pt", "Pt", "Pt", "Pt", "Pt", "Pt", "Pt", "Pt", "Pt", "Pt", "Pt", "Pt", "Pt"], "positions_angstrom": [[-1.772, 8.137, 5.5], [-8.527, 8.137, 5.5], [-2.052, 2.448, 5.938], [-5.552, 9.013, 5.938], [-3.531, 5.801, 6.017], [-7.031, 12.367, 6.017], [-0.044, 1.498, 6.373], [-3.543, 8.064, 6.373], [0.113, 3.634, 6.358], [-3.386, 10.199, 6.358], [-1.899, 4.407, 6.643], [-5.399, 10.973, 6.643], [1.436, 5.115, 6.913], [-5.319, 5.115, 6.913], [-0.53, 6.0, 6.698], [-7.284, 6.0, 6.698], [-0.401, 8.067, 6.938], [-7.156, 8.067, 6.938], [-3.859, 3.671, 7.44], [-7.359, 10.236, 7.44], [1.6, 7.091, 7.634], [-5.155, 7.091, 7.634], [-2.37, 8.015, 7.989], [-9.124, 8.015, 7.989], [-1.653, 4.09, 8.623], [-5.153, 10.656, 8.623], [1.15, 4.805, 9.0], [-5.605, 4.805, 9.0], [-0.13, 8.273, 9.226], [-6.884, 8.273, 9.226], [-3.63, 3.917, 9.546], [-7.13, 10.483, 9.546], [-3.412, 5.962, 9.634], [-6.912, 12.528, 9.634], [1.375, 6.855, 9.808], [-5.38, 6.855, 9.808], [-2.111, 7.52, 9.969], [-8.865, 7.52, 9.969], [-0.57, 1.849, 10.13], [-4.071, 8.421, 10.126], [-0.354, 3.872, 10.236], [-3.863, 10.442, 10.243], [-0.608, 6.088, 10.541], [-7.341, 6.109, 10.582], [-1.888, 9.541, 10.804], [-8.63, 9.549, 10.799], [-2.304, 3.753, 11.118], [-5.797, 10.326, 11.136], [1.582, 6.416, 11.817], [-5.132, 6.482, 11.857], [-2.384, 7.25, 12.195], [-9.118, 7.296, 12.187], [-0.136, 4.083, 12.371], [-3.61, 10.709, 12.372], [-0.41, 6.314, 12.684], [-7.103, 6.378, 12.695], [-0.233, 8.368, 12.883], [-6.934, 8.393, 12.926], [-2.15, 9.286, 12.978], [1.346, 2.711, 13.014], [-2.131, 3.344, 13.109], [-5.589, 9.974, 13.141], [-4.093, 4.268, 13.171], [-7.574, 10.821, 13.209], [2.856, 6.32, 13.429], [-3.822, 6.299, 13.477], [-0.673, 1.922, 13.722], [-4.055, 8.569, 13.751], [-1.916, 5.31, 13.852], [-5.362, 11.985, 13.81], [0.865, 6.17, 14.219], [-5.72, 6.182, 14.346], [-15.196, 18.464, 15.95], [-15.786, 21.124, 15.901], [-10.958, 15.718, 15.954], [-12.474, 17.869, 15.97], [-13.174, 20.497, 16.044], [-17.137, 16.497, 15.99], [-7.456, 12.573, 16.19], [-8.188, 15.199, 15.892], [-9.046, 17.756, 15.965], [-12.861, 13.789, 16.138], [-14.459, 15.848, 15.85], [-9.492, 10.53, 16.077], [-10.13, 13.157, 16.102], [-15.111, 17.05, 18.208], [-15.892, 19.609, 18.332], [-11.272, 14.119, 18.332], [-12.299, 16.567, 18.221], [-13.083, 19.083, 18.361], [-13.898, 21.607, 18.29], [-7.699, 11.033, 18.398], [-8.499, 13.623, 18.401], [-9.279, 16.161, 18.184], [-10.277, 18.607, 18.254], [-14.302, 14.549, 18.315], [-6.473, 15.597, 18.344], [-10.591, 11.568, 18.356], [-15.446, 15.586, 20.557], [-16.272, 18.111, 20.557], [-11.752, 12.556, 20.557], [-12.579, 15.081, 20.557], [-13.405, 17.606, 20.557], [-14.232, 20.132, 20.557], [-8.059, 9.526, 20.557], [-8.885, 12.051, 20.557], [-9.712, 14.576, 20.557], [-10.538, 17.101, 20.557], [-11.365, 19.626, 20.557], [-6.845, 14.071, 20.557], [-7.671, 16.596, 20.557], [-14.637, 18.616, 22.824], [-15.463, 21.142, 22.824], [-10.943, 15.586, 22.824], [-11.77, 18.111, 22.824], [-12.596, 20.637, 22.824], [-16.677, 16.596, 22.824], [-7.249, 12.556, 22.824], [-8.076, 15.081, 22.824], [-8.902, 17.606, 22.824], [-12.984, 13.566, 22.824], [-13.81, 16.091, 22.824], [-9.29, 10.536, 22.824], [-10.116, 13.061, 22.824]]}, "structure_relaxed_by_DFT": {"cell_angstrom": [[3.255, 6.566, 0.0], [-10.254, 6.566, 0.0], [0.0, 0.0, 28.324]], "elements": ["O", "O", "O", "O", "O", "O", "Zr", "Zr", "O", "O", "Zr", "Zr", "Zr", "Zr", "O", "O", "Zr", "Zr", "O", "O", "O", "O", "O", "O", "O", "O", "O", "O", "O", "O", "Zr", "Zr", "O", "O", "Zr", "Zr", "Zr", "Zr", "O", "O", "Zr", "Zr", "O", "O", "O", "O", "O", "O", "O", "O", "O", "O", "O", "O", "Zr", "Zr", "O", "O", "Zr", "Zr", "Zr", "Zr", "O", "O", "Zr", "Zr", "O", "O", "O", "O", "O", "O", "Pt", "Pt", "Pt", "Pt", "Pt", "Pt", "Pt", "Pt", "Pt", "Pt", "Pt", "Pt", "Pt", "Pt", "Pt", "Pt", "Pt", "Pt", "Pt", "Pt", "Pt", "Pt", "Pt", "Pt", "Pt", "Pt", "Pt", "Pt", "Pt", "Pt", "Pt", "Pt", "Pt", "Pt", "Pt", "Pt", "Pt", "Pt", "Pt", "Pt", "Pt", "Pt", "Pt", "Pt", "Pt", "Pt", "Pt", "Pt", "Pt", "Pt", "Pt", "Pt"], "positions_angstrom": [[-1.772, 8.137, 5.5], [-8.527, 8.137, 5.5], [-2.052, 2.448, 5.938], [-5.552, 9.013, 5.938], [-3.531, 5.801, 6.017], [-7.031, 12.367, 6.017], [-0.044, 1.498, 6.373], [-3.543, 8.064, 6.373], [0.113, 3.634, 6.358], [-3.386, 10.199, 6.358], [-1.899, 4.407, 6.643], [-5.399, 10.973, 6.643], [1.436, 5.115, 6.913], [-5.319, 5.115, 6.913], [-0.53, 6.0, 6.698], [-7.284, 6.0, 6.698], [-0.401, 8.067, 6.938], [-7.156, 8.067, 6.938], [-3.859, 3.671, 7.44], [-7.359, 10.236, 7.44], [1.6, 7.091, 7.634], [-5.155, 7.091, 7.634], [-2.37, 8.015, 7.989], [-9.124, 8.015, 7.989], [-1.653, 4.09, 8.623], [-5.153, 10.656, 8.623], [1.15, 4.805, 9.0], [-5.605, 4.805, 9.0], [-0.13, 8.273, 9.226], [-6.884, 8.273, 9.226], [-3.63, 3.917, 9.546], [-7.13, 10.483, 9.546], [-3.412, 5.962, 9.634], [-6.912, 12.528, 9.634], [1.375, 6.855, 9.808], [-5.38, 6.855, 9.808], [-2.111, 7.52, 9.969], [-8.865, 7.52, 9.969], [-0.575, 1.849, 10.123], [-4.076, 8.423, 10.117], [-0.348, 3.867, 10.238], [-3.862, 10.441, 10.24], [-0.616, 6.084, 10.527], [-7.341, 6.106, 10.574], [-1.889, 9.548, 10.791], [-8.633, 9.548, 10.784], [-2.304, 3.755, 11.116], [-5.798, 10.331, 11.129], [1.581, 6.406, 11.792], [-5.128, 6.482, 11.84], [-2.377, 7.256, 12.181], [-9.113, 7.29, 12.177], [-0.129, 4.087, 12.37], [-3.604, 10.702, 12.365], [-0.411, 6.312, 12.666], [-7.104, 6.372, 12.69], [-0.229, 8.379, 12.835], [-6.925, 8.385, 12.905], [-2.133, 9.299, 12.97], [1.348, 2.702, 13.037], [-2.121, 3.341, 13.096], [-5.588, 9.961, 13.124], [-4.099, 4.28, 13.155], [-7.583, 10.821, 13.187], [2.865, 6.318, 13.402], [-3.809, 6.314, 13.449], [-0.678, 1.92, 13.673], [-4.055, 8.557, 13.72], [-1.916, 5.31, 13.826], [-5.358, 11.964, 13.779], [0.867, 6.228, 14.18], [-5.707, 6.174, 14.319], [-15.132, 18.481, 15.93], [-15.758, 21.125, 15.795], [-10.87, 15.743, 15.927], [-12.444, 17.831, 15.931], [-13.143, 20.506, 16.008], [-17.096, 16.505, 15.909], [-7.393, 12.58, 16.142], [-8.136, 15.208, 15.9], [-8.977, 17.787, 15.958], [-12.768, 13.844, 16.093], [-14.447, 15.84, 15.822], [-9.418, 10.551, 16.023], [-10.093, 13.17, 16.079], [-15.139, 17.033, 18.168], [-15.872, 19.628, 18.272], [-11.265, 14.116, 18.299], [-12.309, 16.561, 18.179], [-13.094, 19.073, 18.283], [-13.89, 21.603, 18.234], [-7.686, 11.031, 18.315], [-8.484, 13.622, 18.329], [-9.287, 16.167, 18.184], [-10.299, 18.611, 18.172], [-14.283, 14.544, 18.261], [-6.452, 15.589, 18.265], [-10.576, 11.557, 18.283], [-15.481, 15.569, 20.468], [-16.308, 18.094, 20.468], [-11.787, 12.539, 20.468], [-12.614, 15.064, 20.468], [-13.44, 17.589, 20.468], [-14.267, 20.115, 20.468], [-8.094, 9.508, 20.468], [-8.92, 12.034, 20.468], [-9.747, 14.559, 20.468], [-10.573, 17.084, 20.468], [-11.4, 19.61, 20.468], [-6.88, 14.054, 20.468], [-7.706, 16.579, 20.468], [-14.672, 18.6, 22.735], [-15.498, 21.125, 22.735], [-10.978, 15.569, 22.735], [-11.804, 18.094, 22.735], [-12.631, 20.62, 22.735], [-16.712, 16.579, 22.735], [-7.284, 12.539, 22.735], [-8.111, 15.064, 22.735], [-8.937, 17.589, 22.735], [-13.019, 13.549, 22.735], [-13.845, 16.074, 22.735], [-9.325, 10.519, 22.735], [-10.151, 13.044, 22.735]]}, "run_times": ["search of a film's placings with PET-MAD (124 atoms): 158 s on 16 vCPUs (AMD EPYC).", "r²SCAN+rVV10 relaxation of a slab, 5 runs (52 to 124 atoms): 48 to 489 s each on 16 vCPUs (AMD EPYC, Intel Xeon).", "r²SCAN+rVV10 levels of a slab (124 atoms): 93 s on 16 vCPUs (AMD EPYC)."]}